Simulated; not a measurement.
{"material": "amorphous P₂Ti₂O₉ on GaN", "family": "amorphous insulators on GaN and silicon carbide", "design": {"channel": "GaN", "host": "Ti", "guest": "P", "share": 0.5, "nitrogen": 0}, "what": "one cell of amorphous P₂Ti₂O₉", "formula": "Ti16O72P16", "method": "Quenched from the melt with the learned potential PET-MAD, which also gave the vibrations, and relaxed with its cell in r²SCAN (our DFT code). The gap with vibrations is from one snapshot, so its difference from the gap at rest is noisy. A gap is at Γ. It passes over one filled level for every 20 anions, and up to as many empty ones that are spread over fewer than ten atoms. The optical permittivity is from r²SCAN in VASP.", "check_against_measurements": {"summary": "Barriers for holes were compared with 18 photoemission values from three groups, mostly of simple oxides on GaN. A change of insulator within one group's values was 0.63 eV off, against 1.03 eV for predicting no change, but among the metal oxides alone it was hardly better than predicting no change. Barriers for electrons failed the same check (1.6 eV off, no better than no change), and oxynitrides, the interface's own dipole and the other properties are unchecked.", "properties": {"barrier for holes": {"bar": "missed, with an error in a change of 0.63 eV, where 0.5 was allowed and predicting no change gives 1.03", "least_change_taken_as_resolved": "0.65 eV"}}, "failed": {"barrier for electrons": "an error in a change of 1.63 eV, against a bar of 0.50 and 1.60 for predicting no change"}}, "known_limit": "Against 12 measured cases on GaN and SiC, ten of this method's conduction edges were within about 0.8 eV, as often high as low. MgO's was about 3 eV too low, and that of an oxide of Al and Ti 1.5 eV too high. So a change in the barrier for electrons between insulators was no better than predicting none.", "caveats": ["By our own rule, a cell is partly crystallised if its cations' strongest Bragg peak is over half a perfect crystal's. Glassy ones have 0.15 to 0.4 of it, and some lie between.", "The hybrid's gaps of these glasses can miss those of real films by about 2 eV either way. Silica's is 9.9 eV against a measured 8.9 (Afanas'ev and Stesmans, 2000), and MgO's barriers on GaN are 2.3 eV for holes and 0.1 for electrons, against a measured 1.2 and 2.8 (Supardan and colleagues, 2019)."], "quench_ps": 14.4, "partly_crystallised": false, "density_g_cm3": 2.546, "optical_permittivity_zz": 3.245, "gap_ev": {"r2scan": 3.188, "hse06": 4.4, "dielectric_dependent_pbe0": 5.762, "dielectric_dependent_pbe0_with_vibrations": 5.558}, "cations": {"P": {"anions_around": 4.0, "median_bond_angstrom": 1.538}, "Ti": {"anions_around": 5.0, "median_bond_angstrom": 1.897}}, "largest_force_left_ev_angstrom": 0.017, "structure_from_learned_potential": {"lattice_angstrom": [[11.678, 0.0, 0.0], [0.0, 11.678, 0.0], [0.0, 0.0, 11.678]], "sites_fractional": [["P", 0.3736, 0.5755, 0.7422], ["P", 0.094, 0.2025, 0.2646], ["O", 0.6721, 0.8005, 0.6337], ["O", 0.3016, 0.2579, 0.4367], ["O", 0.9724, 0.1352, 0.2593], ["O", 0.8632, 0.8416, 0.7532], ["O", 0.8924, 0.4676, 0.549], ["Ti", 0.6915, 0.8493, 0.7884], ["O", 0.7301, 0.0928, 0.4716], ["O", 0.6633, 0.4399, 0.2982], ["P", 0.3639, 0.8534, 0.2572], ["O", 0.1196, 0.4981, 0.0231], ["O", 0.3795, 0.2474, 0.8232], ["Ti", 0.1456, 0.3526, 0.0132], ["P", 0.9235, 0.2111, 0.9843], ["P", 0.8485, 0.1464, 0.2074], ["O", 0.7159, 0.5941, 0.4895], ["O", 0.7054, 0.5872, 0.0368], ["O", 0.5334, 0.8553, 0.8008], ["O", 0.7051, 0.6996, 0.8495], ["O", 0.3921, 0.2612, 0.2299], ["P", 0.9037, 0.5983, 0.259], ["Ti", 0.1912, 0.9639, 0.6863], ["O", 0.4806, 0.3369, 0.5383], ["Ti", 0.4403, 0.2976, 0.3896], ["O", 0.0844, 0.2843, 0.3661], ["O", 0.9824, 0.101, 0.9821], ["Ti", 0.1985, 0.992, 0.4098], ["O", 0.7215, 0.9315, 0.9296], ["O", 0.5111, 0.416, 0.137], ["O", 0.1783, 0.1067, 0.2864], ["O", 0.4645, 0.232, 0.034], ["O", 0.6555, 0.1435, 0.0613], ["O", 0.8883, 0.8168, 0.5402], ["Ti", 0.1147, 0.764, 0.257], ["O", 0.0267, 0.7205, 0.6634], ["Ti", 0.4524, 0.3066, 0.6811], ["Ti", 0.7709, 0.4643, 0.4342], ["O", 0.2703, 0.8601, 0.7647], ["O", 0.516, 0.9662, 0.061], ["O", 0.1362, 0.109, 0.5141], ["O", 0.864, 0.3308, 0.7085], ["Ti", 0.7491, 0.3394, 0.8215], ["Ti", 0.7383, 0.7543, 0.511], ["O", 0.8045, 0.0317, 0.1744], ["O", 0.0761, 0.7487, 0.1098], ["O", 0.2753, 0.7533, 0.2677], ["Ti", 0.1033, 0.6117, 0.7447], ["O", 0.3263, 0.9203, 0.1469], ["O", 0.8615, 0.2347, 0.1086], ["O", 0.7974, 0.6721, 0.2686], ["O", 0.4225, 0.6779, 0.6772], ["O", 0.2128, 0.1093, 0.7598], ["P", 0.5953, 0.1265, 0.7387], ["O", 0.244, 0.931, 0.5485], ["P", 0.5499, 0.483, 0.2534], ["Ti", 0.6767, 0.9714, 0.0641], ["O", 0.5522, 0.6081, 0.2263], ["O", 0.7313, 0.3124, 0.4742], ["O", 0.3855, 0.8203, 0.9727], ["Ti", 0.6436, 0.7457, 0.2508], ["O", 0.3318, 0.0334, 0.9645], ["O", 0.4385, 0.4618, 0.7296], ["P", 0.952, 0.4028, 0.6442], ["O", 0.3727, 0.622, 0.8654], ["O", 0.6662, 0.812, 0.3884], ["O", 0.5742, 0.2089, 0.3696], ["O", 0.8868, 0.4872, 0.3273], ["O", 0.7575, 0.4915, 0.8481], ["P", 0.2576, 0.2307, 0.781], ["Ti", 0.1645, 0.254, 0.5111], ["Ti", 0.4005, 0.7837, 0.8161], ["O", 0.3092, 0.37, 0.0614], ["O", 0.1107, 0.6673, 0.8808], ["O", 0.1782, 0.2983, 0.86], ["O", 0.8221, 0.2243, 0.8995], ["O", 0.6338, 0.2589, 0.7264], ["O", 0.5596, 0.1249, 0.8739], ["O", 0.3412, 0.9407, 0.3526], ["O", 0.2466, 0.5549, 0.7017], ["O", 0.0086, 0.6618, 0.316], ["O", 0.6281, 0.322, 0.9376], ["P", 0.5834, 0.2073, 0.9771], ["P", 0.6994, 0.1985, 0.4134], ["P", 0.9487, 0.83, 0.6574], ["O", 0.1008, 0.8925, 0.3429], ["O", 0.8921, 0.6352, 0.9298], ["O", 0.0061, 0.4875, 0.7309], ["O", 0.0354, 0.9297, 0.6642], ["O", 0.4875, 0.1339, 0.6667], ["O", 0.4533, 0.4513, 0.3379], ["O", 0.0485, 0.3279, 0.5979], ["P", 0.3907, 0.9414, 0.0255], ["P", 0.4133, 0.322, 0.1193], ["O", 0.679, 0.0331, 0.723], ["O", 0.1159, 0.2659, 0.1537], ["P", 0.7604, 0.6062, 0.9255], ["O", 0.273, 0.285, 0.6563], ["Ti", 0.027, 0.6303, 0.0148], ["O", 0.9378, 0.5666, 0.1384], ["O", 0.4843, 0.8131, 0.2527], ["O", 0.9912, 0.3231, 0.9727], ["O", 0.7742, 0.2139, 0.2932], ["O", 0.6882, 0.8362, 0.1422]]}, "structure_after_r2scan": {"lattice_angstrom": [[11.496, 0.244, -0.077], [0.244, 11.692, -0.704], [-0.077, -0.704, 11.758]], "sites_fractional": [["P", 0.376, 0.5588, 0.738], ["P", 0.1067, 0.2067, 0.2618], ["O", 0.6786, 0.7865, 0.6213], ["O", 0.2887, 0.3363, 0.4506], ["O", 0.9923, 0.1315, 0.2367], ["O", 0.8646, 0.8291, 0.749], ["O", 0.8914, 0.4658, 0.5574], ["Ti", 0.6918, 0.8394, 0.7797], ["O", 0.7185, 0.1028, 0.4547], ["O", 0.6877, 0.4296, 0.2826], ["P", 0.3658, 0.8506, 0.234], ["O", 0.1215, 0.5063, 0.0308], ["O", 0.3787, 0.2417, 0.828], ["Ti", 0.1438, 0.3583, 0.024], ["P", 0.9273, 0.2191, 0.9843], ["P", 0.8632, 0.1465, 0.197], ["O", 0.7136, 0.5878, 0.4748], ["O", 0.6826, 0.6456, 0.054], ["O", 0.5304, 0.8543, 0.78], ["O", 0.6902, 0.6933, 0.8451], ["O", 0.3765, 0.2759, 0.2393], ["P", 0.9157, 0.6039, 0.2687], ["Ti", 0.1893, 0.955, 0.6795], ["O", 0.4798, 0.2772, 0.5391], ["Ti", 0.4359, 0.3129, 0.3954], ["O", 0.0771, 0.2871, 0.371], ["O", 0.9972, 0.1122, 0.9645], ["Ti", 0.2129, 0.0009, 0.4031], ["O", 0.7182, 0.916, 0.9321], ["O", 0.5074, 0.4116, 0.1554], ["O", 0.1988, 0.1152, 0.2829], ["O", 0.4616, 0.2231, 0.0465], ["O", 0.6615, 0.1438, 0.0633], ["O", 0.8911, 0.7978, 0.5331], ["Ti", 0.1138, 0.7732, 0.2549], ["O", 0.0343, 0.7072, 0.6583], ["Ti", 0.4506, 0.2803, 0.6838], ["Ti", 0.786, 0.4589, 0.426], ["O", 0.2703, 0.8491, 0.7457], ["O", 0.5113, 0.9744, 0.0647], ["O", 0.169, 0.1308, 0.5024], ["O", 0.8399, 0.3491, 0.7145], ["Ti", 0.7343, 0.3396, 0.8355], ["Ti", 0.7357, 0.7471, 0.4863], ["O", 0.8224, 0.031, 0.1537], ["O", 0.0527, 0.7591, 0.115], ["O", 0.2758, 0.7559, 0.2427], ["Ti", 0.1005, 0.6061, 0.7505], ["O", 0.3188, 0.9215, 0.1371], ["O", 0.8641, 0.2358, 0.1084], ["O", 0.8095, 0.6856, 0.2936], ["O", 0.4191, 0.6483, 0.6656], ["O", 0.2121, 0.1061, 0.7535], ["P", 0.5968, 0.1066, 0.7445], ["O", 0.236, 0.9312, 0.5361], ["P", 0.5663, 0.4798, 0.2685], ["Ti", 0.6766, 0.9713, 0.0685], ["O", 0.5613, 0.6031, 0.2513], ["O", 0.7243, 0.3233, 0.4707], ["O", 0.3879, 0.8293, 0.9537], ["Ti", 0.6469, 0.7457, 0.2311], ["O", 0.3197, 0.0419, 0.9743], ["O", 0.4458, 0.4428, 0.7249], ["P", 0.9371, 0.4048, 0.6561], ["O", 0.3826, 0.6233, 0.8584], ["O", 0.6428, 0.8057, 0.3805], ["O", 0.5775, 0.2232, 0.3398], ["O", 0.9076, 0.4976, 0.3323], ["O", 0.7295, 0.4923, 0.8881], ["P", 0.2548, 0.2279, 0.7835], ["Ti", 0.1632, 0.2794, 0.5144], ["Ti", 0.4047, 0.7773, 0.7983], ["O", 0.3079, 0.3751, 0.0702], ["O", 0.0985, 0.6668, 0.8902], ["O", 0.1722, 0.3002, 0.8661], ["O", 0.8243, 0.2319, 0.8983], ["O", 0.6303, 0.2379, 0.7372], ["O", 0.5589, 0.1133, 0.8773], ["O", 0.3567, 0.9372, 0.3428], ["O", 0.245, 0.5351, 0.7059], ["O", 0.0281, 0.6662, 0.3169], ["O", 0.6176, 0.315, 0.9514], ["P", 0.5818, 0.2014, 0.9848], ["P", 0.6964, 0.2067, 0.4], ["P", 0.9502, 0.8154, 0.6516], ["O", 0.1001, 0.913, 0.3344], ["O", 0.8723, 0.6425, 0.945], ["O", 0.9928, 0.4929, 0.7476], ["O", 0.0321, 0.9179, 0.6622], ["O", 0.488, 0.1047, 0.6715], ["O", 0.486, 0.4555, 0.3673], ["O", 0.0341, 0.3174, 0.6139], ["P", 0.3855, 0.9496, 0.0228], ["P", 0.4079, 0.3233, 0.1316], ["O", 0.6885, 0.0139, 0.7273], ["O", 0.1259, 0.2728, 0.1608], ["P", 0.7388, 0.624, 0.9395], ["O", 0.2709, 0.2784, 0.6652], ["Ti", 0.0139, 0.6314, 0.0202], ["O", 0.9311, 0.5687, 0.1417], ["O", 0.4842, 0.8004, 0.2076], ["O", 0.9848, 0.3355, 0.9903], ["O", 0.7939, 0.2129, 0.2961], ["O", 0.6972, 0.8591, 0.1622]]}, "run_times": ["r²SCAN and HSE06 on the channel's crystal in our DFT code (4 atoms): 11 s on 16 vCPUs (Intel Xeon).", "melt, quench and vibrations of the glass with PET-MAD, 6 runs (104 atoms): 1,196 to 1,385 s each on 4 vCPUs (Intel Xeon).", "r²SCAN relaxation of the glass in our DFT code, 6 runs (104 atoms): 151 to 1,055 s each on 16 vCPUs (AMD EPYC, Intel Xeon).", "levels of the glass in our DFT code, once with HSE06 and twice with dielectric-dependent PBE0, 6 runs (104 atoms): 420 to 605 s each on 16 vCPUs (AMD EPYC, Intel Xeon).", "melt and quench of the insulator on the channel with PET-MAD, 10 runs (294 atoms): 1,261 to 2,112 s each on 16 vCPUs (AMD EPYC).", "r²SCAN relaxation of the stack in our DFT code, 10 runs (384 atoms): 366 to 934 s each on 16 vCPUs (AMD EPYC, Intel Xeon)."]}